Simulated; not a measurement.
{"formula": "K3Cu3As2", "space_group": "R-3m", "property": "infrared spectrum", "method": {"name": "r²SCAN, from the harmonic vibrations at Γ and the Born charges", "program": "dft", "known_error": "In our tests of r²SCAN on 200 measured infrared and Raman lines of 41 crystals, half of the frequencies were within 1.6% and nine in ten within 7%, soft ones worst, but no intensity was compared with a measurement."}, "notes": ["Only a few kinds of bond are examined in naming a mode's motion, so it may also stretch others.", "The lines are at their harmonic, transverse frequencies. Stability away from Γ wasn't calculated. Intensities are areas, averaged over directions and for a mole of the formula as it's written. A relative one has the largest as 100, and is null where symmetry forbids the line. Brackets give the direction of the field that is absorbed. Only the main shares of the kinetic energy are given.", "The remaining notes are on the crystal's structure and ground state.", "The gap in r²SCAN is typically 20 to 30% too narrow, by our tests."], "values": {"infrared_active_lines": 9, "strongest_line_cm-1": 249, "its_intensity_km_per_mol": 251, "total_intensity_km_per_mol": 689, "highest_polar_longitudinal_frequency_cm-1": 298, "lines": [{"frequency_cm-1": 59, "symmetry": "A2u (∥ c)", "relative_intensity": 8, "raman_active": false, "kinetic_energy": "Cu 71%, As 21%"}, {"frequency_cm-1": 74, "symmetry": "Eu (⊥ c)", "relative_intensity": 0, "raman_active": false, "kinetic_energy": "Cu 97%"}, {"frequency_cm-1": 78, "symmetry": "A2u (∥ c)", "relative_intensity": 26, "raman_active": false, "kinetic_energy": "K 84%, Cu 16%"}, {"frequency_cm-1": 85, "symmetry": "Eu (⊥ c)", "relative_intensity": 49, "raman_active": false, "kinetic_energy": "K 86%"}, {"frequency_cm-1": 105, "symmetry": "Eu (⊥ c)", "relative_intensity": 0, "raman_active": false, "kinetic_energy": "Cu 73%, As 27%"}, {"frequency_cm-1": 108, "symmetry": "A2u (∥ c)", "relative_intensity": 37, "raman_active": false, "kinetic_energy": "K 82%"}, {"frequency_cm-1": 112, "symmetry": "A1u", "relative_intensity": null, "raman_active": false, "kinetic_energy": "Cu 100%"}, {"frequency_cm-1": 115, "symmetry": "Eg", "relative_intensity": null, "raman_active": true, "kinetic_energy": "K 72%, As 28%"}, {"frequency_cm-1": 132, "symmetry": "A1g", "relative_intensity": null, "raman_active": true, "kinetic_energy": "K 99%"}, {"frequency_cm-1": 144, "symmetry": "Eu (⊥ c)", "relative_intensity": 27, "raman_active": false, "kinetic_energy": "K 85%"}, {"frequency_cm-1": 169, "symmetry": "Eg", "relative_intensity": null, "raman_active": true, "kinetic_energy": "As 72%, K 28%"}, {"frequency_cm-1": 207, "symmetry": "A1g", "relative_intensity": null, "raman_active": true, "kinetic_energy": "As 99%", "motion": "stretches Cu–As"}, {"frequency_cm-1": 249, "symmetry": "Eu (⊥ c)", "relative_intensity": 100, "raman_active": false, "kinetic_energy": "Cu 68%, As 32%", "motion": "stretches Cu–As"}, {"frequency_cm-1": 292, "symmetry": "A2u (∥ c)", "relative_intensity": 28, "raman_active": false, "kinetic_energy": "Cu 62%, As 38%", "motion": "stretches Cu–As"}]}, "structure": {"cell": {"a": 5.749, "c": 20.505}, "sites": [["K", "3a", 0, 0, 0], ["K", "6c", 0, 0, 0.4105], ["Cu", "9d", 0.5, 0, 0.5], ["As", "6c", 0, 0, 0.2469]], "relaxed_in": "r²SCAN", "starting_structure": "a calculated one from the Materials Project"}, "ground_state": {"method": "r²SCAN", "program": "dft", "energy_above_hull_meV_per_atom": 0, "magnetic_order": "none"}, "notes_on_the_results": {"notes": ["By symmetry, the optical modes are 2A1g + 2Eg, seen in Raman spectra alone; 4A2u + 5Eu, seen in infrared spectra alone; and A1u, seen in neither.", "The Born charges, as means over directions and each element's atoms, are 1.14 for K, 0.11 for Cu and −1.88 for As. A line's dipole needn't follow from the mean Born charges, since their principal values run from 1.02 to 1.61 for K and from −0.53 to 1.33 for Cu."]}, "run_times": {"this_property": ["r²SCAN DFPT Γ-point phonons, permittivity and Born charges with their ground state (8 atoms, 196 k-points, further k-points of its own for the field's response): 44 s on 16 vCPUs (AMD EPYC)."]}}